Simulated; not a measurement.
{"reaction": "GaH2(nPr) → GaH3 + propene", "what": "β-Hydride elimination from nPr in dihydrido(propyl)gallium, in the gas", "ligands": {"nPr": "propyl"}, "about": "Each species is calculated as one uncharged molecule in vacuum, in its lowest form found, whatever its form in a real solid, liquid or vapour. Molecules are chosen to fill series, and some have never been made.", "series": ["β-Hydride elimination from nPr in MH2(nPr), in the gas", "β-Hydride elimination from X in GaH2X, in the gas", "β-Hydride elimination from nPr in Ga(nPr)Z2, in the gas"], "method": {"program": "The DFT code, in Gaussian basis sets, with all electrons and scalar relativity (X2C).", "structures": "Shapes, conformers and spins were searched with the learned potential OrbMol-v2. The lowest few of each spin were then relaxed in PBE0-D3(BJ), which also gave the harmonic vibrations. That used x2c-TZVPPall on C and H, and the energies' basis on other atoms.", "energies": "Single points on those structures, each with a search for lower electronic states, in x2c-TZVPPall (quadruple zeta from K on) with added diffuse functions, and with no counterpoise correction. Open shells are unrestricted, and so is a singlet where that lowers it. Each species has the spin that is lowest in ωB97M-V, which is the main method. ωB97M(2) is a double hybrid.", "CCSD(T)": "On restricted Hartree–Fock orbitals, in x2c-TZVPPall, plus MP2's change on going to x2c-QZVPPall with added diffuse functions. Hf to Hg instead have cc-pwCVTZ-PP and cc-pwCVQZ-PP, with core potentials. The valence is correlated, with any shells just under it, and the rest is frozen. It isn't extrapolated to a complete basis.", "thermal_terms": "An ideal gas at 1 bar, of rigid rotors with PBE0-D3(BJ)'s unscaled harmonic vibrations. The entropy of modes under about 100 cm⁻¹ is damped by Grimme's formula. Only one conformer counts, so entropies and free energies of floppy molecules are rough. All the methods share these terms, and the spin–orbit shift.", "charges_and_bond_orders": "Intrinsic charges and spin populations come from the DFT code's own form of intrinsic atomic orbitals, and bond orders are Wiberg–Mayer indices in similar orbitals.", "spin_orbit_coupling": "Only degenerate radicals' first-order lowering is counted, from their PBE0 orbitals, or for a free atom from the DFT code's built-in PBE atom."}, "check_against_measurements": "This kind of step is unchecked, as the check had no such case. On 16 measured enthalpies of reductive elimination (of H2, CH4, SiH4 or a halogen, mostly from groups 13 and 14), ωB97M-V is off by a mean of 11 kJ/mol (3.7%), and passes the marks that were set beforehand.", "check_of_the_search": "Of 139 random reactions that were searched again, with 2.5 times the effort and other random starts, 0 of 263 species and 2 of 32 saddles came out over 4 kJ/mol lower. The largest fall in a barrier was 41 kJ/mol (13%). The reaction enthalpies moved by a mean of 0.1 kJ/mol (0.04%). That leaves out 1 whose repeat hadn't ended.", "products_less_reactants": {"enthalpy_at_298_K_kJ_per_mol": {"ωB97M-V": 101.0, "PBE0-D3(BJ)": 112.8, "r²SCAN-D4": 104.5, "ωB97M(2)": 103.6, "CCSD(T)": 102.1}, "agreement": "The 5 values agree on its sign. They span 12 kJ/mol, or 12% of ωB97M-V's.", "its_parts_kJ_per_mol": {"ωB97M-V electronic energy": 117.6, "spin–orbit shift": 0.0, "PBE0-D3(BJ) zero-point energy": -20.0, "heating to 298 K": 3.3}, "PBE0-D3(BJ)_entropy_at_298_K_J_per_mol_K": 138, "ωB97M-V_Gibbs_energy_at_1_bar_kJ_per_mol": {"298 K": 60, "500 K": 31, "700 K": 3}, "D3(BJ)_dispersion's_part_of_PBE0's_value_kJ_per_mol": 7.9}, "barrier": {"path": "One step, in the reactant's spin, in which a hydrogen moves from the ligand's β carbon to the centre, through a four-membered ring. No other mechanism was searched, and one may be faster.", "search": "It's the lowest found in 16 tries with the learned potential OrbMol-v2, refined in PBE0-D3(BJ). Only the potential's own saddle, which lies close by, was followed downhill to both sides.", "check_against_measurements": "A check on 9 measured activation energies (of β-hydride elimination from alkyls of B, Al and Ga, and of the decay of SiH4, Si2H6 and GeH4) missed its marks, as only 5 gave a saddle in PBE0. With ωB97M-V added for such saddles, 9 of the same cases give one, and ωB97M-V is off by a mean of 10 kJ/mol (6.3%), and most on Si2H6, whose saddle lies under its products. Its changes between like molecules are 83% off, and too few are clear for a verdict.", "from_the_separate_reactants_to_the_saddle_without_tunnelling": {"enthalpy_at_298_K_kJ_per_mol": {"ωB97M-V": 124.0, "PBE0-D3(BJ)": 117.6, "r²SCAN-D4": 102.7, "ωB97M(2)": 124.3, "CCSD(T)": 122.7}, "agreement": "The 5 values agree on its sign. They span 22 kJ/mol, or 17% of ωB97M-V's.", "its_parts_kJ_per_mol": {"ωB97M-V electronic energy": 136.3, "spin–orbit shift": 0.0, "PBE0-D3(BJ) zero-point energy": -10.3, "heating to 298 K": -2.0}, "PBE0-D3(BJ)_entropy_at_298_K_J_per_mol_K": -18, "ωB97M-V_Gibbs_energy_at_1_bar_kJ_per_mol": {"298 K": 129, "500 K": 132, "700 K": 135}, "D3(BJ)_dispersion's_part_of_PBE0's_value_kJ_per_mol": -0.9}, "saddle_in_PBE0-D3(BJ)": {"imaginary_wavenumber_cm⁻¹": 775, "breaking": [{"bond": "C–H", "length_Å": 1.697, "order": 0.28}, {"bond": "Ga–C", "length_Å": 2.137, "order": 0.55}], "forming": [{"bond": "Ga–H", "length_Å": 1.657, "order": 0.58}], "moving_hydrogen's_intrinsic_charge_e": -0.09, "centre's_intrinsic_charge_e": 0.36, "atoms_Å": "Ga 0.000 0.000 0.000; H 1.305 -0.692 -0.439; H -0.509 1.452 -0.036; C -1.167 -2.928 0.738; C -1.373 -1.483 1.068; C -0.482 -0.804 1.920; H -1.728 -3.235 -0.144; H -0.110 -3.143 0.575; H -1.501 -3.525 1.592; H -1.234 -0.964 -0.542; H -2.397 -1.128 1.032; H 0.389 -1.335 2.282; H -0.852 0.008 2.532"}}, "rates": {"method": "Transition-state theory for this one path, with no tunnelling or recrossing. It's capped where the step or its reverse would outrun the collisions of hard spheres 5 Å across. It's the forward rate alone, in the high-pressure limit, so a small molecule at a reactor's pressure can be far slower, and a surface far faster. The rates aren't checked against measurements, and an error of 10 kJ/mol changes one 8-fold at 300 °C. The methods share their entropies, whose error can be tenfold too, and isn't in the spread.", "200 °C": {"log10_of_the_rate_per_s": {"ωB97M-V": -1.5, "PBE0-D3(BJ)": -0.8, "r²SCAN-D4": 0.8, "ωB97M(2)": -1.6, "CCSD(T)": -1.4}, "spread_across_methods_in_powers_of_ten": 2.4, "in_ωB97M-V": {"set_by": "the saddle", "ΔH_kJ_per_mol": 124, "log10_of_the_prefactor_of_exp(−ΔH/RT)_per_s": 12.1}}, "300 °C": {"log10_of_the_rate_per_s": {"ωB97M-V": 1.0, "PBE0-D3(BJ)": 1.5, "r²SCAN-D4": 2.9, "ωB97M(2)": 0.9, "CCSD(T)": 1.1}, "spread_across_methods_in_powers_of_ten": 2.0, "in_ωB97M-V": {"set_by": "the saddle", "ΔH_kJ_per_mol": 123, "log10_of_the_prefactor_of_exp(−ΔH/RT)_per_s": 12.2}}, "400 °C": {"log10_of_the_rate_per_s": {"ωB97M-V": 2.7, "PBE0-D3(BJ)": 3.2, "r²SCAN-D4": 4.4, "ωB97M(2)": 2.7, "CCSD(T)": 2.8}, "spread_across_methods_in_powers_of_ten": 1.7, "in_ωB97M-V": {"set_by": "the saddle", "ΔH_kJ_per_mol": 123, "log10_of_the_prefactor_of_exp(−ΔH/RT)_per_s": 12.3}}}, "species": [{"species": "GaH2(nPr)", "name": "dihydrido(propyl)gallium", "formula": "C3H9Ga", "spin": "singlet", "starts_relaxed": {"by the learned potential": 32, "by DFT, until clearly higher": 3}, "in_PBE0-D3(BJ)": {"bonds_to_the_centre": [{"ligand": "H", "count": 2, "distances_Å": {"Ga–H": 1.56}, "bond_order": 0.94, "relaxed_force_constant_N_per_m": 220, "ligand's_intrinsic_charge_e": -0.16}, {"ligand": "nPr", "count": 1, "distances_Å": {"Ga–C": 1.964}, "bond_order": 0.9, "relaxed_force_constant_N_per_m": 225, "ligand's_intrinsic_charge_e": -0.26}], "angles_degrees": {"C–Ga–H": [120, 121], "H–Ga–H": [119]}, "centre's_charge_e": {"intrinsic": 0.59, "Bader": 1.21}, "dipole_moment_D": 0.91, "highest_filled_level_eV": -7.48, "orbital_gap_eV": 6.13, "zero_point_energy_kJ_per_mol": 278.5, "entropy_at_298_K_J_per_mol_K": 345, "strongest_harmonic_infrared_bands_[cm⁻¹,km/mol]": [[711, 80], [766, 167], [1946, 204], [1956, 229], [3098, 56]], "atoms_Å": "Ga 0.000 0.000 0.000; H -1.354 -0.394 0.667; H 0.820 -1.096 -0.754; C 3.010 1.357 0.801; C 2.136 2.014 -0.253; C 0.651 1.852 0.042; H 2.823 0.279 0.851; H 2.808 1.774 1.791; H 4.073 1.493 0.592; H 2.370 1.585 -1.233; H 2.394 3.077 -0.321; H 0.398 2.292 1.012; H 0.044 2.399 -0.691"}}, {"species": "GaH3", "name": "gallium trihydride", "formula": "H3Ga", "spin": "singlet", "starts_relaxed": {"by the learned potential": 16, "by DFT, until clearly higher": 3}, "in_PBE0-D3(BJ)": {"bonds_to_the_centre": [{"ligand": "H", "count": 3, "distances_Å": {"Ga–H": 1.554}, "bond_order": 0.95, "relaxed_force_constant_N_per_m": 228, "ligand's_intrinsic_charge_e": -0.16}], "angles_degrees": {"H–Ga–H": [120]}, "centre's_charge_e": {"intrinsic": 0.47, "Bader": 1.18}, "dipole_moment_D": 0.0, "highest_filled_level_eV": -8.59, "orbital_gap_eV": 6.77, "zero_point_energy_kJ_per_mol": 49.2, "entropy_at_298_K_J_per_mol_K": 218, "strongest_harmonic_infrared_bands_[cm⁻¹,km/mol]": [[732, 157], [766, 275], [1989, 496]], "atoms_Å": "Ga 0.000 0.000 0.000; H 0.301 0.939 -1.200; H 1.107 -0.299 1.048; H -1.408 -0.639 0.152"}}, {"species": "propene", "name": "propene", "formula": "C3H6", "smiles": "C=CC", "spin": "singlet"}], "run_times": ["search over shapes, conformers and spins, with the learned potential OrbMol-v2, 3 runs (4 to 13 atoms): 14 to 98 s each on 4 vCPUs (AMD EPYC, Intel Xeon).", "PBE0-D3(BJ) relaxations and vibrations, in the DFT code, 3 runs (4 to 13 atoms): 12 to 218 s each on 4 vCPUs (AMD EPYC).", "single points in four functionals, with PBE0's charges and bond orders, in the DFT code, 4 runs (4 to 13 atoms): 22 to 119 s each on 4 vCPUs (AMD EPYC).", "CCSD(T) in a triple-zeta basis, and MP2 in a quadruple-zeta one, in the DFT code, 2 runs (13 atoms): 31 to 46 s each on 16 vCPUs (AMD EPYC).", "CCSD(T) in a triple-zeta basis, and MP2 in a quadruple-zeta one, in the DFT code (4 atoms): 6 s on 4 vCPUs (AMD EPYC).", "CCSD(T) in a triple-zeta basis, and MP2 in a quadruple-zeta one, in the DFT code (9 atoms): 7 s on 8 vCPUs (AMD EPYC).", "search for the saddle point, with the learned potential OrbMol-v2 (13 atoms): 227 s on 4 vCPUs (Intel Xeon).", "PBE0-D3(BJ) saddle search and vibrations, in the DFT code (13 atoms): 130 s on 4 vCPUs (AMD EPYC)."]}